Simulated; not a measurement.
{"formula": "Ba2Y2O5", "space_group": "P4/mmm", "property": "Seebeck coefficient against doping and temperature", "of": {"carriers": "holes"}, "method": {"name": "Boltzmann equation at a constant relaxation time, on HSE06's bands with spin–orbit coupling, as our own script fitted them to its levels and r²SCAN's", "program": "The DFT code and BoltzTraP2 26.3.1", "known_error": "In our only tests with gaps over 1 eV in r²SCAN, on three oxides and TiCoSb, whose gaps reach 2.2 eV, it fell short of all 14 measured coefficients, typically by a third. Our checks add no k-points between the lines that a note describes, so a value can occasionally be off by several times what they show, above all where many bands cross near an edge, as in a supercell."}, "notes": ["Each mass is that of one parabolic band with as many holes and the same conductivity or Seebeck coefficient.", "While one sign of carrier conducts, the coefficient depends on how the relaxation time changes with energy, and not on its length. The second set of values has scattering in proportion to the density of states, which in doped crystals missed measurements by more, nearly always falling short, and sometimes had the wrong sign.", "Doping only moves the Fermi level in the static crystal's bands, which is crude at 10²¹ per cm³. Phonon drag and polarons are left out, and whether the crystal can be so doped or so heated isn't calculated.", "The remaining notes are on the crystal's structure and ground state.", "The gap in r²SCAN is typically 20 to 30% too narrow, by our tests."], "caution": "Some of these results are doubtful; see the notes after them.", "values": {"net_doping_per_cm3": [1e+18, 1e+19, 1e+20, 1e+21], "seebeck_coefficient_microvolt_per_K": {"300 K": [586, 388, 192, 76], "600 K": [694, 496, 303, 156], "900 K": [776, 578, 382, 208]}, "seebeck_coefficient_with_scattering_by_density_of_states_microvolt_per_K": {"300 K": [567, 368, 170, -23], "600 K": [627, 429, 231, 52], "900 K": [683, 484, 287, 107]}, "seebeck_coefficient_by_axis_microvolt_per_K": {"a": {"300 K": [586, 388, 192, 76], "600 K": [694, 496, 303, 156], "900 K": [776, 578, 382, 208]}, "c": {"300 K": [null, null, null, null], "600 K": [null, null, null, null], "900 K": [null, null, null, null]}}, "conductivity_over_relaxation_time_1e18_per_ohm_m_s": {"300 K": [0.019, 0.19, 1.8, 12], "600 K": [0.015, 0.14, 1.4, 11], "900 K": [0.012, 0.12, 1.2, 11]}, "conductivity_over_relaxation_time_by_axis_1e18_per_ohm_m_s": {"a": {"300 K": [0.028, 0.28, 2.8, 17], "600 K": [0.022, 0.22, 2.1, 17], "900 K": [0.018, 0.18, 1.8, 16]}, "c": {"300 K": [null, null, null, null], "600 K": [null, null, null, null], "900 K": [null, null, null, null]}}, "fermi_level_below_the_valence_band_top_eV": {"300 K": [-0.12, -0.06, 0.01, 0.13], "600 K": [-0.3, -0.18, -0.05, 0.1], "900 K": [-0.5, -0.33, -0.14, 0.06]}, "conductivity_mass_in_electron_masses": {"300 K": [1.5, 1.5, 1.5, 2.4], "600 K": [1.9, 1.9, 2.0, 2.5], "900 K": [2.4, 2.4, 2.4, 2.7]}, "seebeck_mass_in_electron_masses": {"300 K": [2.0, 2.0, 1.9, 2.6], "600 K": [2.4, 2.4, 2.4, 3.2], "900 K": [3.0, 3.0, 3.0, 3.4]}, "highest_power_factor_over_relaxation_time_1e10_W_per_m_K2_s": {"300 K": 6.9, "600 K": 27, "900 K": 46}, "doping_at_that_power_factor_per_cm3": {"300 K": 1e+20, "600 K": 1e+21, "900 K": 1e+21}, "seebeck_coefficient_at_that_power_factor_microvolt_per_K": {"300 K": 165, "600 K": 156, "900 K": 208}, "gap_of_these_bands_eV": 3.54}, "structure": {"cell": {"a": 4.388, "c": 8.414}, "sites": [["Ba", "1a", 0, 0, 0], ["Ba", "1b", 0, 0, 0.5], ["Y", "2h", 0.5, 0.5, 0.2504], ["O", "1c", 0.5, 0.5, 0], ["O", "4i", 0, 0.5, 0.2917]], "relaxed_in": "r²SCAN", "starting_structure": "a calculated one from the Open Quantum Materials Database"}, "ground_state": {"method": "r²SCAN", "program": "dft", "energy_above_hull_meV_per_atom": 103, "magnetic_order": "none"}, "notes_on_the_results": {"notes": ["The bands are r²SCAN's, corrected by a fit to HSE06's own levels at 42 k-points. Near the edges the fit misses a point that is left out of it by about 2 meV, on average.", "The bands have a gap of 3.54 eV, against a gap of 2.54 eV in r²SCAN with spin–orbit coupling.", "Within 0.3 eV of their top, the valence bands have maxima at M (one valley), at A (one valley, 0.13 eV lower) and at a point near k = (0, 0, 0.31) (2 valleys, 0.27 eV lower). Here k is in the reciprocal axes of the conventional cell. Valleys with a barrier of under 15 meV between them count as one. Where two bands cross, the interpolation can make the crossing look like a valley.", "The sums count the calculated bands' states within 1.2 eV of the band edges, with BoltzTraP2's limit on the Fermi function's argument (fd._FD_XMAX) set to 60. For the second set, our script finds the mean squared velocity at each energy in bins of 0.005 meV, on up to eight randomly shifted k-meshes.", "BoltzTraP2 interpolated the bands from 255 k-points that symmetry leaves distinct, and misses further points near the edges by about 1 meV. The crystal's lattice planes lie up to 8.4 Å apart, so each k-point near a band edge was put on a line of 12 across the zone, at right angles to those planes. As a check, the sums were repeated with lines of half as many, and with a Fourier series that is smoother from one line to the next, each time with other random shifts. That changes the given tables of Seebeck coefficients and conductivities by 5% or less, with a coefficient's size taken as at least 86 μV/K and at most 500. Any that it changes by over 5%, or doesn't give, is null, as is an axis's coefficient wherever its conductivity is. So is any mass or power factor that rests on one, or itself changes by over 10%, or whose best doping isn't settled. The values along an axis are null wherever it conducts under 2% as well as the best, since the fit's errors of a few meV can exceed the bands' own dispersion along it.", "The values without an axis are for grains of all orientations side by side. It can conduct under 5% as well along c as it does at best, so the coefficient there is of little use.", "The highest power factor is sought among the dopings of 10¹⁷ to 10²¹ per cm³ that give the coefficient the carriers' own sign, and leave the Fermi level within 0.5 eV of the gap. At 600 and 900 K it is still rising at one of those limits.", "The remaining notes are on the crystal's structure and ground state.", "Another structure of this formula, one built by analogy in space group Pbam, lies 52 meV per atom below the crystal."]}, "run_times": {"this_property": ["r²SCAN+SOC single point with band energies, 2 runs (9 atoms, 64 k-points): 9 s (bands at 32 k-points) and 15 s (bands at 55 k-points) on 16 vCPUs (Intel Xeon).", "r²SCAN+SOC single point with band energies, 3 runs (9 atoms, 64 k-points): from 16 s (bands at 12 k-points) to 22 s (bands at 14 k-points) on 4 vCPUs (Intel Xeon), summing to 58 s.", "Gaussian-process model of a hybrid's correction to the bands, 3 runs: 1 to 2 s each on 4 vCPUs (Intel Xeon), summing to 5 s.", "HSE06+SOC single point with band energies, 2 runs (9 atoms, 75 k-points, light settings): 83 s (bands at 12 k-points) and 90 s (bands at 18 k-points) on 16 vCPUs (Intel Xeon).", "r²SCAN+SOC single point with band energies (9 atoms, 64 k-points, bands at 172 k-points): 41 s on 16 vCPUs (Intel Xeon).", "BoltzTraP2, band interpolation and Boltzmann transport, 3 runs (9 atoms, 10 bands): from 20 s to 26 s (both of those: 255 irreducible k-points) on 4 vCPUs (AMD EPYC), summing to 67 s.", "BoltzTraP2, band interpolation and search for valleys (9 atoms, 10 bands, 89 irreducible k-points): 3 s on 4 vCPUs (AMD EPYC).", "Together these used 72 vCPU-minutes."]}}